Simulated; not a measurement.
{"formula": "Zn3CoFe8O16", "space_group": "P-4m2", "property": "magnetic ground state among collinear orders", "method": {"name": "r²SCAN+U (U = 2.3 eV on Co and 2.5 eV on Fe)", "program": "dft", "known_error": "On oxides and halides with a U in our tests, it told rightly whether a magnet has a net moment or is an antiferromagnet in 158 of 184, missed measured ordered moments by 0.3 μB on average, and gave an order to 10 of 11 that really have none. Its competing phases and elements may have used any of our builds. Put on one zero, their energies agreed within 0.13 meV per atom in nine of ten, but about one magnetic run in fifty ended in another state."}, "notes": ["The moments are spins alone, and a site's is that within a sphere whose radius is about 0.4 of its atom's shortest bond.", "A label such as Fe1 counts that element's sites, in the structure's order.", "In our tests on oxides, the gap in r²SCAN with a U missed measured ones by 0.5 eV on average, and was about as often too wide as too narrow."], "caution": "Some of these results are doubtful; see the notes after them.", "structure": {"cell": {"a": 5.973, "c": 8.458}, "sites": [["Zn", "1a", 0, 0, 0], ["Zn", "2g", 0, 0.5, 0.2492], ["Co", "1c", 0.5, 0.5, 0.5], ["Fe", "4j", 0.2502, 0, 0.375], ["Fe", "4k", 0.2499, 0.5, 0.8746], ["O", "4j", 0.2309, 0, 0.6152], ["O", "4j", 0.2695, 0, 0.1349], ["O", "4k", 0.2305, 0.5, 0.6349], ["O", "4k", 0.27, 0.5, 0.1142]], "relaxed_in": "r²SCAN+U (U = 2.3 eV on Co and 2.5 eV on Fe)", "starting_structure": "a calculated one from the Materials Project"}, "values": {"magnetic_order": "antiferromagnetic", "kind_of_order_is_decided_in_this_method": true, "net_moment_μB_per_formula_unit": 0.0, "site_moments_μB": {"Co": [2.44, -2.44], "Fe1": [4.01, -4.01], "Fe2": [4.01, -4.01], "O1": [0.3, -0.3], "O2": [0.29, -0.29], "O3": [0.26, -0.26], "O4": [0.1, -0.1]}, "list_of_orders": [{"order": "the ground state's order (spins opposed in half of the Fe2–Fe2 pairs at 2.99 Å, none of the Fe1–Fe2 pairs at 2.99 Å and all of the Co–Fe1 pairs at 3.51 Å)", "energy_meV_per_magnetic_atom": -34}, {"order": "Co opposed to Fe (spins opposed in none of the Fe2–Fe2 pairs at 2.99 Å, none of the Fe1–Fe2 pairs at 2.99 Å and all of the Co–Fe1 pairs at 3.51 Å)", "energy_meV_per_magnetic_atom": -31}, {"order": "spins opposed in half of the Fe2–Fe2 pairs at 2.99 Å, 1/4 of the Fe1–Fe2 pairs at 2.99 Å and all of the Co–Fe1 pairs at 3.51 Å", "energy_meV_per_magnetic_atom": -28}, {"order": "parallel spins", "energy_meV_per_magnetic_atom": 0}]}, "ground_state": {"method": "r²SCAN+U", "program": "dft", "energy_above_hull_meV_per_atom": 3}, "notes_on_the_results": {"notes": ["By their coarse meshes of k-points, the list's energies can be several meV off.", "Spins are opposed in half of the Fe2–Fe2 pairs at 2.99 Å and in all of the Co–Fe1 pairs at 3.50 Å.", "This is the lowest state found from 66 collinear starts. The list's distances and energies, per Co or Fe atom, are from rougher runs with fewer k-points, on the structure relaxed from parallel spins. With the two compared states relaxed and with the full k-points, this state lies 35 meV per Co or Fe atom below parallel spins. The list leaves out further states, from −27 up.", "The electrons with a U may settle in several states, and this is the lowest that a search found in this cell."]}}